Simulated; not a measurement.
{"formula": "ZnTiSb(PO4)3", "space_group": "R3c", "property": "orbital make-up of the electronic states", "method": {"name": "r²SCAN, with Löwdin's projections of the states", "program": "our DFT code", "known_error": "In our tests on 61 crystals, our DFT code and VASP agreed within 0.05 eV on a centre and 1 point on a share nine times in ten, but another choice of orbitals often changes a share by 10 to 60% of itself, and typically moves a centre by 0.1 eV, or by 0.3 for an early metal's d and 0.7 for a metal's p."}, "notes": ["Our DFT code projects the states on free atoms' orbitals, made orthogonal by Löwdin's method, and our own script averages over energy, so counts and shares are approximate.", "A shell's centre is the mean energy of the middle 80% of its filled states, over all its element's atoms, and its marks are the means around their 10% and 90% points. Its count includes its share of the bonds, so a formally empty shell has one too.", "What a shell has below the lowest energy that is counted, as in the 2s bands of N, O and F, is left out, so its count can be short.", "In our tests against measurement (in arXiv:1505.05245 and arXiv:2007.11150), r²SCAN put the d states of Zn and Cd 1.6 to 3.2 eV too high.", "Energies are from the valence-band top, and states are counted down to −12 eV, or −17 for Zn 3d and Sb 5s. A shell may have gaps between its marks, so its centre is a mean and needn't be a level. Weight in a distant band can pull a mark far out, and the centre too.", "The shares of the highest filled and the lowest empty state are means over any states that are degenerate with them. Those within 0.3 eV can differ, since a flatter band nearby can outweigh that state.", "The rest of the states lies in shells that aren't named, such as most elements' outer s, or in no orbital, as between the atoms. Most metals' empty p shells aren't projected on, so their neighbours' counts and shares take in part of that weight.", "These states are calculated without spin–orbit coupling, which would split Sb 5p.", "The remaining notes are on the crystal's structure and ground state.", "The gap in r²SCAN is typically 20 to 30% too narrow, by our tests."], "structure": {"cell": {"a": 8.827, "c": 19.518}, "sites": [["Zn", "6a", 0, 0, -0.0005], ["Ti", "6a", 0, 0, 0.1549], ["Sb", "6a", 0, 0, 0.3403], ["P", "18b", 0.0027, 0.3198, 0.2557], ["O", "18b", -0.002, 0.1669, 0.9191], ["O", "18b", 0.0035, 0.2549, 0.3266], ["O", "18b", 0.005, 0.1934, 0.1998], ["O", "18b", 0.1665, 0.0015, 0.5773]], "relaxed_in": "r²SCAN", "starting_structure": "a calculated one from the Materials Project"}, "values": {"filled_shells": {"Zn 3d": {"electrons_per_atom": 10.0, "centre_eV": -5.65, "lower_mark_eV": -7.0, "upper_mark_eV": -4.0}, "Ti 3d": {"electrons_per_atom": 1.9, "centre_eV": -5.21, "lower_mark_eV": -8.6, "upper_mark_eV": -2.5}, "Sb 5s": {"electrons_per_atom": 1.7, "centre_eV": -5.84, "lower_mark_eV": -11.2, "upper_mark_eV": -0.2}, "Sb 5p": {"electrons_per_atom": 1.4, "centre_eV": -5.43, "lower_mark_eV": -8.7, "upper_mark_eV": -0.8}, "P 3p": {"electrons_per_atom": 1.0, "centre_eV": -6.51, "lower_mark_eV": -8.4, "upper_mark_eV": -3.8}, "O 2p": {"electrons_per_atom": 5.0, "centre_eV": -4.34, "lower_mark_eV": -8.2, "upper_mark_eV": -1.9}}, "shares_within_0.3_eV_of_the_valence_band_top_percent": {"O 2p": 54, "Sb 5s": 28, "Sb 5p": 10, "Ti 3d": 3, "P 3p": 1, "the rest": 4}, "shares_within_0.3_eV_of_the_conduction_band_bottom_percent": {"Ti 3d": 79, "O 2p": 15, "P 3p": 1, "the rest": 4}, "shares_of_the_highest_filled_state_percent": {"O 2p": 51, "Sb 5s": 27, "Sb 5p": 12, "Ti 3d": 5, "P 3p": 1, "the rest": 5}, "shares_of_the_lowest_empty_state_percent": {"Ti 3d": 80, "O 2p": 13, "P 3p": 1, "Sb 5s": 1, "the rest": 4}}, "ground_state": {"method": "r²SCAN", "program": "our DFT code", "energy_above_hull_meV_per_atom": 93, "magnetic_order": "none"}, "run_times": {"this_property": ["Our DFT code, r²SCAN single point with density of states (36 atoms, 4×4×4 k-mesh, 8×8×8 k-mesh for the density of states): 1.8 min on 16 vCPUs (Intel Xeon)."]}}